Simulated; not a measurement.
{"material": "amorphous SiO₂/largely crystalline HfO₂ with an oxide layer of 75% W and 25% Nb", "family": "dipole layers between amorphous silica and largely crystalline hafnia", "design": {"dopant": "W", "codopant": "Nb", "share": 25}, "added_cations_1e14_per_cm2": {"Nb": 1.81, "W": 5.44}, "method": "Learned potentials made this structure. NEP89 quenched the two films, and PET-MAD relaxed them, and then, with every mass set to 25 u, melted the middle of the stack at 5000 K, held it at 3200 K for 4.5 ps, cooled it to 1400 K in 9 ps and then to 100 K, and relaxed it. r²SCAN at 500 eV (PAW, Γ point, dipole correction) then relaxed it for up to 12 steps, towards 0.12 eV/Å. Atoms tagged 0 stayed where the potentials put them, and those tagged 2 moved as one body. The undoped stacks' and crystalline oxides' values were calculated beforehand in the DFT code, with the same PAW files. A threshold shift is the vacuum step of a blank, which is the same stack with a layer of HfO₂, less this stack's.", "check_against_measurements": "This method missed its check: for six elements, differences between mean shifts were 0.32 V off, where 0.25 was allowed and predicting no change gives 0.44. That supports a large change's direction, and not its size. The other quantities are unchecked. No measured shift was compared for Nb. No measured shift was compared for W.", "limits": "There is no silicon channel, gate metal or fixed charge, and the layer was put at the interface by hand. The potentials have no explicit long-range electrostatics. PET-MAD's energies favour large dipoles more than r²SCAN's do, so it probably exaggerates differences between layers. The slab's free faces can set its gap. The melt's height is fixed by an assumed volume for each oxide, which the added thickness mostly repeats.", "note": "This is one small glass. Its step scatters from glass to glass by 0.6 to 1.2 V, depending on the layer, so only the mean of many is a prediction. A state's shares are as the DFT code divides it among the atoms, and another division would give other shares.", "zero_of_the_shifts": "The blank only adds HfO₂ to HfO₂, which should shift nothing, yet its vacuum step lies 0.26 ± 0.05 V from that of the stack with no layer, for an unknown cause. So the zero of these shifts is unsure by about that much, and those from the blank were mostly more negative than the measured ones. This layer's mean shift is negative from the blank and positive from the stack with no layer, so the calculation doesn't show which way it moves a threshold.", "threshold_shift_of_all_cells_V": {"mean": -0.154, "standard_error": 0.077, "cells": 127, "mean_from_the_stack_with_no_layer": 0.11}, "r2SCAN": {"vacuum_step_hafnia_less_silica_eV": -1.296, "slab_gap_eV": 2.783, "highest_filled_state_shares": {"Si": 0.0, "O": 0.95, "Hf": 0.04, "W": 0.01, "Nb": 0.0}, "lowest_empty_state_shares": {"Si": 0.01, "O": 0.33, "Hf": 0.01, "W": 0.09, "Nb": 0.56}, "threshold_shift_V": -0.488, "largest_force_left_eV_per_angstrom": 0.08, "dopants": {"Nb": {"effective_coordination_number": 4.9, "oxygen_bond_angstrom": 1.926, "share_of_its_oxygens_on_Si": 0.56, "share_of_its_oxygens_on_Hf": 0.0}, "W": {"effective_coordination_number": 4.29, "oxygen_bond_angstrom": 1.821, "share_of_its_oxygens_on_Si": 0.14, "share_of_its_oxygens_on_Hf": 0.57}}, "Si_O_Si_bridges": 43, "oxygens_on_one_Si": 10, "O_O_bonds": 0}, "structure_from_the_learned_potentials": {"cell_angstrom": [10.5, 10.5, 31.0], "elements": "Si Si Si O O Si O Si O O O O O Si O Si O Si O O O Si O O Si O O O O O Si Si Si O Si Si O Si O O O O Si O Si O O O O O Si Si O O O Si Si O O O Si O O Si O O O O O O O O O O Hf O Hf Hf Hf O O Hf O O O O O O Hf Hf O Hf Hf O O Hf Hf O O Hf Hf Hf O O O Hf O Hf O Hf Hf O O O O O Hf O O Hf O O O O O O O O O O Hf O O O O O Hf O O Hf O O O Hf O W O O W W O O O Nb O O O O O O Nb O O O O W W O O W O O O O O", "tags": "0111111110000101010111011111001000110011111001111100000000010000100101112111222211211221122121221212212121112212111211221111212112112221212222211111111111111111111111111111111", "positions_angstrom": [[6.223, 4.49, 6.768], [6.688, 4.668, 9.711], [8.397, 2.567, 10.704], [3.942, 3.2, 12.281], [1.879, 4.731, 12.102], [1.088, 5.642, 11.053], [5.392, 7.682, 17.09], [7.874, 6.452, 15.222], [8.619, 3.481, 15.368], [4.187, 0.811, 6.118], [7.568, 8.087, 6.22], [6.368, 3.982, 8.296], [7.666, 4.291, 6.02], [4.117, 7.499, 13.19], [9.73, 7.758, 7.701], [4.396, 1.661, 12.161], [4.166, 2.169, 8.312], [7.209, 0.704, 12.415], [9.373, 4.705, 7.955], [8.427, 1.772, 12.118], [3.478, 0.564, 12.973], [3.165, 9.547, 12.471], [4.89, 8.663, 6.573], [5.457, 9.902, 15.664], [5.816, 8.331, 15.645], [5.16, 7.548, 14.422], [7.875, 5.814, 9.618], [7.002, 10.38, 11.032], [3.679, 10.112, 8.411], [10.27, 10.38, 7.428], [7.475, 0.138, 9.497], [9.988, 9.17, 8.442], [6.169, 7.696, 7.028], [6.127, 0.39, 8.593], [6.76, 6.979, 9.953], [3.25, 4.533, 12.948], [9.416, 6.224, 5.671], [9.2, 7.764, 6.166], [9.716, 3.392, 10.34], [0.976, 4.966, 9.588], [2.023, 9.683, 11.347], [4.496, 8.632, 12.019], [1.125, 8.574, 10.607], [8.571, 9.499, 9.119], [10.389, 3.931, 8.967], [10.102, 8.487, 11.184], [8.271, 1.542, 9.462], [7.074, 3.518, 10.764], [1.775, 7.101, 10.818], [2.767, 8.395, 13.583], [9.216, 4.729, 6.325], [3.746, 9.859, 6.791], [6.428, 7.874, 8.652], [5.076, 3.48, 6.163], [2.205, 9.547, 6.251], [0.645, 10.102, 6.095], [0.906, 2.618, 6.426], [0.977, 9.071, 9.062], [0.717, 1.18, 5.623], [5.589, 5.813, 10.191], [3.995, 2.358, 6.692], [5.842, 6.102, 6.73], [2.51, 2.918, 6.3], [4.596, 0.791, 9.074], [4.395, 1.082, 10.637], [0.59, 2.769, 8.046], [10.373, 3.712, 5.749], [10.106, 5.919, 11.74], [10.183, 8.895, 5.4], [7.356, 7.701, 11.278], [5.883, 1.54, 12.77], [4.028, 5.962, 12.741], [9.758, 4.633, 23.778], [8.464, 0.865, 16.181], [8.371, 4.476, 19.912], [0.992, 6.382, 21.939], [1.009, 0.498, 24.071], [6.258, 8.406, 25.168], [2.754, 3.159, 25.17], [6.258, 9.88, 23.779], [0.324, 2.283, 16.844], [10.026, 2.287, 21.522], [6.257, 1.907, 23.585], [1.008, 0.736, 21.945], [2.578, 0.856, 20.015], [4.506, 1.863, 25.543], [1.008, 1.868, 25.543], [4.495, 3.265, 21.661], [6.368, 2.314, 21.451], [9.757, 3.161, 25.17], [2.759, 9.883, 23.784], [1.17, 4.971, 19.253], [6.254, 3.158, 25.17], [1.113, 3.347, 21.984], [1.008, 7.116, 25.544], [9.761, 8.41, 25.172], [4.259, 9.943, 20.416], [2.758, 1.91, 23.585], [8.221, 3.242, 21.566], [4.507, 0.496, 24.07], [4.505, 5.744, 24.063], [8.091, 10.021, 20.408], [6.261, 7.156, 23.581], [4.516, 5.946, 21.883], [8.003, 1.863, 25.541], [9.633, 7.154, 21.444], [4.25, 10.207, 18.358], [2.696, 2.287, 21.494], [8.008, 7.113, 25.537], [1.007, 5.749, 24.067], [6.209, 7.463, 21.419], [1.004, 4.31, 25.597], [7.931, 0.748, 21.974], [6.72, 1.203, 19.748], [6.318, 3.932, 20.118], [4.506, 4.304, 25.591], [2.078, 3.383, 15.942], [7.998, 8.427, 21.678], [9.764, 1.912, 23.586], [2.758, 8.408, 25.17], [2.816, 6.105, 19.854], [1.487, 6.793, 15.35], [10.153, 8.943, 16.225], [4.605, 0.778, 21.831], [8.006, 4.305, 25.592], [7.911, 5.939, 21.674], [9.76, 9.882, 23.783], [9.824, 5.98, 19.856], [7.644, 5.657, 18.344], [6.257, 4.63, 23.778], [2.796, 7.21, 21.495], [9.535, 8.395, 13.713], [4.509, 7.111, 25.537], [2.756, 7.16, 23.583], [9.768, 7.162, 23.584], [2.702, 3.617, 19.854], [8.006, 5.745, 24.066], [8.048, 10.125, 18.348], [2.754, 4.632, 23.782], [8.007, 0.494, 24.07], [4.51, 9.553, 25.595], [8.006, 9.554, 25.596], [1.01, 9.558, 25.6], [4.416, 4.703, 20.186], [8.136, 2.885, 18.305], [9.84, 2.275, 15.38], [6.65, 5.715, 15.985], [3.33, 1.875, 16.398], [0.948, 10.263, 19.968], [7.446, 1.304, 17.888], [1.003, 10.095, 18.286], [5.879, 1.485, 17.126], [7.458, 8.101, 15.493], [8.971, 7.315, 12.238], [6.175, 9.174, 20.208], [0.863, 6.962, 18.093], [10.211, 3.564, 19.829], [9.865, 0.859, 20.019], [8.048, 6.258, 13.646], [0.698, 3.092, 14.467], [9.0, 9.821, 14.862], [2.32, 8.936, 20.527], [4.798, 4.745, 17.949], [2.8, 9.722, 16.122], [5.615, 6.578, 19.584], [0.28, 7.242, 16.464], [5.993, 6.023, 17.786], [4.433, 8.451, 21.785], [7.568, 10.234, 13.643], [4.059, 0.223, 16.67], [10.143, 8.91, 20.486], [9.266, 6.238, 16.054], [1.573, 4.565, 17.39], [10.109, 0.643, 14.266], [3.115, 4.285, 14.528]]}, "structure_after_r2SCAN": {"cell_angstrom": [10.5, 10.5, 31.0], "elements": "Si Si Si O O Si O Si O O O O O Si O Si O Si O O O Si O O Si O O O O O Si Si Si O Si Si O Si O O O O Si O Si O O O O O Si Si O O O Si Si O O O Si O O Si O O O O O O O O O O Hf O Hf Hf Hf O O Hf O O O O O O Hf Hf O Hf Hf O O Hf Hf O O Hf Hf Hf O O O Hf O Hf O Hf Hf O O O O O Hf O O Hf O O O O O O O O O O Hf O O O O O Hf O O Hf O O O Hf O W O O W W O O O Nb O O O O O O Nb O O O O W W O O W O O O O O", "tags": "0111111110000101010111011111001000110011111001111100000000010000100101112111222211211221122121221212212121112212111211221111212112112221212222211111111111111111111111111111111", "positions_angstrom": [[6.223, 4.49, 6.768], [6.69, 4.669, 9.709], [8.396, 2.566, 10.7], [3.981, 3.144, 12.297], [1.957, 4.721, 12.082], [1.15, 5.616, 11.029], [5.56, 7.576, 17.087], [8.02, 6.365, 15.192], [8.736, 3.393, 15.186], [4.187, 0.811, 6.118], [7.568, 8.087, 6.22], [6.368, 3.982, 8.296], [7.666, 4.291, 6.02], [4.202, 7.445, 13.198], [9.73, 7.758, 7.701], [4.436, 1.608, 12.176], [4.166, 2.169, 8.312], [7.254, 0.668, 12.414], [9.373, 4.705, 7.955], [8.444, 1.76, 12.106], [3.537, 0.49, 12.977], [3.233, 9.477, 12.457], [4.89, 8.663, 6.573], [5.636, 9.819, 15.672], [5.954, 8.239, 15.646], [5.256, 7.499, 14.419], [7.881, 5.814, 9.612], [7.019, 10.37, 11.024], [3.679, 10.112, 8.411], [10.27, 10.38, 7.428], [7.476, 0.14, 9.49], [9.988, 9.17, 8.442], [6.169, 7.696, 7.028], [6.127, 0.39, 8.593], [6.765, 6.979, 9.953], [3.309, 4.492, 12.955], [9.416, 6.224, 5.671], [9.2, 7.764, 6.166], [9.71, 3.396, 10.335], [1.013, 4.932, 9.571], [2.091, 9.626, 11.336], [4.57, 8.57, 12.012], [1.162, 8.545, 10.59], [8.571, 9.499, 9.119], [10.389, 3.931, 8.967], [10.144, 8.454, 11.174], [8.264, 1.549, 9.454], [7.076, 3.522, 10.766], [1.824, 7.074, 10.769], [2.841, 8.328, 13.571], [9.216, 4.729, 6.325], [3.746, 9.859, 6.791], [6.428, 7.874, 8.652], [5.076, 3.48, 6.163], [2.205, 9.547, 6.251], [0.645, 10.102, 6.095], [0.906, 2.618, 6.426], [0.977, 9.071, 9.062], [0.717, 1.18, 5.623], [5.597, 5.815, 10.19], [3.995, 2.358, 6.692], [5.842, 6.102, 6.73], [2.51, 2.918, 6.3], [4.596, 0.791, 9.074], [4.421, 1.066, 10.64], [0.59, 2.769, 8.046], [10.373, 3.712, 5.749], [10.166, 5.874, 11.702], [10.183, 8.895, 5.4], [7.381, 7.688, 11.275], [5.919, 1.48, 12.796], [4.115, 5.906, 12.757], [9.955, 4.498, 23.751], [8.613, 0.794, 16.137], [8.565, 4.36, 19.893], [1.19, 6.255, 21.897], [1.206, 0.364, 24.044], [6.455, 8.272, 25.141], [2.951, 3.025, 25.143], [6.455, 9.746, 23.751], [0.425, 2.242, 16.772], [10.21, 2.157, 21.497], [6.454, 1.773, 23.558], [1.194, 0.598, 21.914], [2.752, 0.74, 19.982], [4.703, 1.729, 25.516], [1.205, 1.734, 25.516], [4.687, 3.141, 21.636], [6.564, 2.198, 21.427], [9.955, 3.027, 25.143], [2.956, 9.748, 23.757], [1.354, 4.877, 19.244], [6.452, 3.024, 25.142], [1.294, 3.207, 21.982], [1.205, 6.982, 25.516], [9.958, 8.276, 25.145], [4.447, 9.814, 20.406], [2.955, 1.776, 23.558], [8.415, 3.122, 21.545], [4.705, 0.362, 24.042], [4.702, 5.61, 24.036], [8.27, 9.893, 20.368], [6.458, 7.022, 23.554], [4.71, 5.82, 21.856], [8.201, 1.729, 25.514], [9.826, 7.036, 21.421], [4.435, 10.118, 18.347], [2.886, 2.17, 21.474], [8.206, 6.979, 25.51], [1.204, 5.615, 24.04], [6.4, 7.342, 21.402], [1.201, 4.176, 25.569], [8.143, 0.621, 21.938], [6.92, 1.09, 19.724], [6.515, 3.807, 20.104], [4.703, 4.17, 25.564], [2.184, 3.267, 15.942], [8.192, 8.304, 21.637], [9.961, 1.778, 23.559], [2.956, 8.274, 25.143], [3.019, 6.0, 19.811], [1.674, 6.757, 15.369], [10.297, 8.896, 16.16], [4.788, 0.652, 21.806], [8.203, 4.171, 25.565], [8.106, 5.817, 21.654], [9.957, 9.748, 23.756], [10.0, 5.871, 19.83], [7.831, 5.543, 18.312], [6.454, 4.496, 23.751], [2.994, 7.084, 21.467], [9.617, 8.31, 13.673], [4.706, 6.977, 25.51], [2.954, 7.025, 23.556], [9.966, 7.028, 23.557], [2.875, 3.513, 19.855], [8.204, 5.61, 24.038], [8.216, 10.005, 18.304], [2.952, 4.498, 23.754], [8.205, 0.36, 24.043], [4.707, 9.419, 25.568], [8.203, 9.42, 25.568], [1.207, 9.424, 25.573], [4.609, 4.575, 20.161], [8.318, 2.775, 18.27], [9.965, 2.198, 15.274], [6.816, 5.615, 15.963], [3.468, 1.79, 16.391], [1.139, 10.145, 19.94], [7.626, 1.199, 17.855], [1.21, 9.917, 18.263], [6.047, 1.404, 17.117], [7.594, 8.013, 15.463], [9.014, 7.253, 12.197], [6.358, 9.053, 20.19], [0.976, 6.894, 18.072], [10.406, 3.45, 19.816], [10.071, 0.741, 19.959], [8.139, 6.181, 13.607], [0.849, 2.972, 14.384], [9.104, 9.741, 14.818], [2.514, 8.817, 20.519], [4.992, 4.611, 17.933], [2.995, 9.615, 16.126], [5.805, 6.46, 19.566], [0.426, 7.193, 16.438], [6.173, 5.907, 17.773], [4.628, 8.326, 21.767], [7.657, 10.174, 13.61], [4.233, 0.145, 16.667], [10.349, 8.789, 20.476], [9.437, 6.169, 15.977], [1.743, 4.478, 17.383], [10.189, 0.566, 14.175], [3.168, 4.235, 14.531]]}, "run_times": ["melt and quench of 2 cells with the learned potential PET-MAD, 64 runs (175 atoms): 2,221 to 6,387 s each on 4 vCPUs (AMD EPYC, Intel Xeon).", "r²SCAN relaxation, 128 runs (175 atoms): 112 to 1,471 s each on 16 vCPUs (AMD EPYC, Intel Xeon).", "HSE06 single point, 4 runs (175 atoms): 628 to 1,194 s each on 16 vCPUs (AMD EPYC, Intel Xeon)."]}